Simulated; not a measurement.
{"formula": "MgNiP2O7", "space_group": "C2", "property": "infrared spectrum", "method": {"name": "PBEsol+U (U = 6.2 eV on Ni), from the harmonic vibrations at Γ and the Born charges", "program": "dft", "known_error": "In our tests of r²SCAN on 200 measured infrared and Raman lines of 41 crystals, half of the frequencies were within 1.6% and nine in ten within 7%, soft ones worst, but no intensity was compared with a measurement; none of those tests was in PBEsol+U."}, "notes": ["By symmetry, the optical modes are 14A + 16B, seen in both Raman and infrared spectra.", "The lines are at their harmonic, transverse frequencies. Stability away from Γ wasn't calculated. Only some are described one by one, mostly the strongest. Intensities are areas, averaged over directions and for a mole of the formula as it's written. A relative one has the largest as 100. Brackets give the direction of the field that is absorbed. Only the main shares of the kinetic energy are given. A line with no motion named may still stretch bonds.", "The remaining notes are on the crystal's structure and ground state.", "In our tests on oxides of divalent Mn or Ni, the gap in r²SCAN with a U was mostly too narrow, by up to 1.8 eV.", "r²SCAN+U can choose the wrong magnetic order, or give one to a crystal that really has none."], "values": {"infrared_active_lines": 30, "strongest_line_cm-1": 1051, "its_intensity_km_per_mol": 1906, "total_intensity_km_per_mol": 8625, "highest_polar_longitudinal_frequency_cm-1": 1203, "lines": [{"frequency_cm-1": 103, "symmetry": "A (∥ b)", "relative_intensity": 1, "raman_active": true, "kinetic_energy": "O 88%", "motion": "bends P₂O₇ groups"}, {"frequency_cm-1": 185, "symmetry": "B (⊥ b)", "relative_intensity": 15, "raman_active": true, "kinetic_energy": "Ni 56%, O 29%"}, {"frequency_cm-1": 306, "symmetry": "B (⊥ b)", "relative_intensity": 24, "raman_active": true, "kinetic_energy": "O 43%, Mg 24%, Ni 22%"}, {"frequency_cm-1": 500, "symmetry": "B (⊥ b)", "relative_intensity": 39, "raman_active": true, "kinetic_energy": "O 57%, P 33%", "motion": "bends P₂O₇ groups"}, {"frequency_cm-1": 506, "symmetry": "B (⊥ b)", "relative_intensity": 16, "raman_active": true, "kinetic_energy": "O 74%, P 24%", "motion": "bends P₂O₇ groups"}, {"frequency_cm-1": 919, "symmetry": "B (⊥ b)", "relative_intensity": 42, "raman_active": true, "kinetic_energy": "O 89%", "motion": "stretches P–O"}, {"frequency_cm-1": 1051, "symmetry": "B (⊥ b)", "relative_intensity": 100, "raman_active": true, "kinetic_energy": "O 60%, P 40%", "motion": "stretches P–O antisymmetrically"}, {"frequency_cm-1": 1054, "symmetry": "A (∥ b)", "relative_intensity": 77, "raman_active": true, "kinetic_energy": "O 61%, P 39%", "motion": "stretches P–O antisymmetrically"}, {"frequency_cm-1": 1089, "symmetry": "B (⊥ b)", "relative_intensity": 18, "raman_active": true, "kinetic_energy": "O 68%, P 32%", "motion": "stretches P–O antisymmetrically"}, {"frequency_cm-1": 1110, "symmetry": "B (⊥ b)", "relative_intensity": 36, "raman_active": true, "kinetic_energy": "O 81%, P 19%", "motion": "stretches P–O antisymmetrically"}], "all_absorbing_lines_cm-1": [103, 125, 162, 185, 201, 217, 220, 229, 306, 307, 371, 372, 387, 391, 406, 415, 477, 500, 506, 516, 551, 557, 701, 919, 1011, 1051, 1054, 1074, 1089, 1110], "their_relative_intensities": [1, 2, 6, 15, 0, 1, 2, 1, 24, 3, 13, 2, 0, 3, 12, 3, 1, 39, 16, 0, 4, 12, 0, 42, 13, 100, 77, 4, 18, 36]}, "structure": {"cell": {"a": 6.447, "b": 8.27, "c": 4.492, "beta": 103.3}, "sites": [["Mg", "2a", 0, 0, 0], ["Ni", "2a", 0, 0.3738, 0], ["P", "4c", 0.2197, 0.692, 0.4071], ["O", "2b", 0, 0.709, 0.5], ["O", "4c", 0.12, 0.1868, 0.2853], ["O", "4c", 0.2217, 0.5372, 0.2256], ["O", "4c", 0.2332, 0.8433, 0.2179]], "relaxed_in": "r²SCAN+U (U = 2.4 eV on Ni)", "starting_structure": "a calculated one from the Materials Project"}, "ground_state": {"method": "r²SCAN+U", "program": "dft", "energy_above_hull_meV_per_atom": 7, "magnetic_order": "antiferromagnetic"}, "notes_on_the_results": {"notes": ["Perturbation theory here doesn't take r²SCAN+U with spin, so the crystal was relaxed again in PBEsol+U, with a U of 6.2 eV on Ni. These results are for that crystal, and the structure that is given is the one from which it began. The new cell is 0.3% larger, and its gap on the k-mesh is 4.19 eV.", "The Born charges, as means over directions and each element's atoms, are 2.26 for Mg, 2.31 for Ni, 3.89 for P and −1.76 for O."]}, "run_times": {"this_property": ["PBEsol+U single point (22 atoms, 45 k-points, spin-polarised): 20 s on 4 vCPUs (AMD EPYC).", "PBEsol+U single point (22 atoms, 192 k-points, spin-polarised): 58 s on 16 vCPUs (Intel Xeon).", "PBEsol+U relaxation (22 atoms, 45 k-points, spin-polarised, 10 steps): 38 s on 16 vCPUs (AMD EPYC).", "PBEsol+U single point with band energies, 2 runs (22 atoms, 192 k-points, spin-polarised): 34 s (bands at 28 k-points) and 72 s (bands at 90 k-points) on 16 vCPUs (AMD EPYC).", "PBEsol+U DFPT Γ-point phonons, permittivity and Born charges with their ground state (22 atoms, 45 k-points, spin-polarised): 34 min on 16 vCPUs (AMD EPYC).", "Together these used 10 vCPU-hours."]}}